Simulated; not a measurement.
{"step": "CH3NC(CH3)O* + O* → CH3C(O)NCH2* + OH*", "face": "Cu(111)", "about": "Part of a network of reactions for the thermal atomic layer deposition of Cu on itself. The slab was cut from the crystal at rev-vdW-DF2's lattice (a = 3.608 Å), and is 6.2 Å thick, with its lowest 50% of atoms held. In rev-vdW-DF2's tests of this slab with Cl, CO and an adatom, a finer k-mesh than the energies' moved an energy of adsorption by up to 0.02 eV (1.4%), a wider cell (where the site was the same) by 0.03 eV (2.2%), and more held layers by 0.04 eV (3.0%), where the percentages are of those energies' mean size.", "method": "Plane-wave PAW DFT in our DFT code. rev-vdW-DF2 made the structures and vibrations, from starts that learned potentials proposed, and r²SCAN+rVV10, optB88-vdW and RPBE are single points on those structures. optB88-vdW is close kin to rev-vdW-DF2, so their agreement shows little, and RPBE has no dispersion, so it binds large fragments too weakly. A star marks what is adsorbed. Each fragment is alone in its cell on a clean face, where a film that grows is crowded and rough. Energies are electronic, with no zero-point energy unless they say so. The slab is Cu64, with its lowest 32 atoms held, in a cell of 0.90 nm² by 25 Å, with a dipole correction. Its k-mesh is 2×2 shifted for structures and 4×4 shifted for energies, which are extrapolated from a Gaussian smearing of 0.2 eV. Each energy had a search for lower electronic states. rev-vdW-DF2's also tested for a magnet, and the other methods have spin only where it found one. Wavenumbers are with the slab held still, so by the reduced mass the stretch of a bond to one of its atoms is too low, by up to about half where that atom is much the lighter. Reactants and products are each at their lowest found, and apart, from runs that aren't among those timed here. Atoms count as bonded within 1.22 times the sum of their covalent radii plus 0.1 Å, and hollows of different stacking aren't told apart.", "search": "The learned potential PET-MAD began 18 scans and 40 guesses with the bonds half made, and refined the lowest, which it also tried at 24 other places. Another learned potential climbed from 32 copies of the lowest tops. DFT tried 3 of the lowest paths, and a lower one may exist. Moves between sites and conformers are taken to be faster than the step. One calculator jumped between all these structures, which is the likely cause of any warning on its trajectory's energy.", "known_errors": ["Against 15 barriers of small molecules on Ru, Rh, Ir and NiAl, derived from measurements (three are those of functionals that match molecular beams, one of them RPBE), the mean absolute error was 0.41 eV (46% of the mean size) in rev-vdW-DF2, 0.50 (55%) in r²SCAN+rVV10, 0.35 (39%) in optB88-vdW and 0.16 (18%) in RPBE. On average rev-vdW-DF2 put the 7 from the gas 0.56 eV (77%) too low, the 5 splittings on the surface 0.29 eV (31%) too low and the 3 recombinations 0.28 eV (22%) too high. In rev-vdW-DF2, 29 differences between them of over 0.2 eV (0.87 on average) were 58% off, and 86% had the right sign. So rev-vdW-DF2 missed our pass mark (0.2 eV and 25%, with differences under 50% off and 85% right in sign). RPBE met it. Trends between faces are barely tested. No measured case had a halogen, a precursor or a large ligand, or was on Mo or a silicide.", "A random 162 steps were searched again on PET-MAD alone, about three times as hard and from another seed. In rev-vdW-DF2 its top was over 0.1 eV lower (about 14% of a typical barrier) in 24, and that much higher in 11. Only 10 of the lower ones were converged saddles that lead to the products, and those were at most 0.5 eV lower.", "As a test of the program alone, VASP made r²SCAN+rVV10 single points on the same structures for 1099 steps of smaller fragments without spin. Its barriers differed from our DFT code's by a mean 0.004 eV (0.6% of their mean size), and by at most 0.03."], "outcome": "The top is a saddle that was converged on DFT's forces, with a negative curvature along its mode. DFT relaxations from its two sides gave the structures before and after it. Those could stop at 0.05 eV/Å, so either may be a shelf and no true minimum.", "top_above_the_reactants_eV": {"rev-vdW-DF2": 1.02, "r²SCAN+rVV10": 1.14, "optB88-vdW": 1.06, "RPBE": 1.11, "range": "0.12 eV, 11% of their mean size (0.12 eV without RPBE)"}, "reaction_energy_eV": {"rev-vdW-DF2": 0.18, "r²SCAN+rVV10": 0.08, "optB88-vdW": 0.25, "RPBE": 0.45, "range": "0.37 eV, 154% of their mean size (0.17 eV without RPBE)", "signs": "agree"}, "rates": {"about": "By transition-state theory, at kT/h over the highest in free energy of the top and the two sides, with no tunnelling, diffusion or count of equivalent paths. Where two fragments meet, a constant is per site, and is to be multiplied by both coverages. The adsorbate's atoms vibrate harmonically on a rigid slab, with imaginary modes and those under 50 cm⁻¹ raised to that, which understates the entropy of what is loosely bound.", "°C": [200, 300, 400], "forward": {"rev-vdW-DF2_zero_point_change_to_the_top_eV": -0.16, "rev-vdW-DF2_prefactor_over_the_top_at_300_°C_per_s": "1.3e+12", "log10_rate_constant_per_s": {"rev-vdW-DF2": [2.9, 4.6, 5.7], "r²SCAN+rVV10": [1.6, 3.5, 4.8], "optB88-vdW": [2.5, 4.2, 5.4], "RPBE": [1.9, 3.7, 5.0], "range": [1.3, 1.1, 0.9], "range_without_RPBE": [1.3, 1.1, 0.9]}}, "backward": {"rev-vdW-DF2_zero_point_change_to_the_top_eV": -0.1, "rev-vdW-DF2_prefactor_over_the_top_at_300_°C_per_s": "4.9e+12", "log10_rate_constant_per_s": {"rev-vdW-DF2": [4.8, 6.2, 7.2], "r²SCAN+rVV10": [2.5, 4.3, 5.5], "optB88-vdW": [5.1, 6.5, 7.4], "RPBE": [6.7, 7.7, 8.5], "range": [4.2, 3.4, 3.0], "range_without_RPBE": [2.6, 2.2, 1.9]}}}, "in_rev-vdW-DF2": {"apart": {"CH3NC(CH3)O*": "N to 1 Cu; O to 1 Cu", "O*": "O to 3 Cu", "CH3C(O)NCH2*": "C to 1 Cu; N to 2 Cu; O to 1 Cu", "OH*": "O to 3 Cu"}, "along_the_path": {"before": {"eV_against_the_top_on_the_structures_mesh": -1.04, "parting_C1–H3_Å": 1.1, "forming_H3–O12_Å": 2.19, "bonded": "N to 1 Cu; O to 1 Cu; O to 3 Cu"}, "top": {"eV_against_the_top_on_the_structures_mesh": 0.0, "parting_C1–H3_Å": 1.54, "forming_H3–O12_Å": 1.1, "bonded": "N to 1 Cu; O to 1 Cu; O to 3 Cu"}, "after": {"eV_against_the_top_on_the_structures_mesh": -0.77, "parting_C1–H3_Å": 3.88, "forming_H3–O12_Å": 0.97, "bonded": "C to 1 Cu; N to 2 Cu; O to 1 Cu; O to 3 Cu"}}, "at_the_top": {"bonds_to_the_slab_Å": {"N5–Cu(s)": [2.02], "O11–Cu(s)": [1.98], "O12–Cu(s)": [1.95, 2.0, 2.04]}, "own_bonds_Å": {"C1–N5": 1.38, "N5–C6": 1.35, "C6–C7": 1.51, "C6–O11": 1.27}, "bader_charge_e": -1.17, "bader_charges_e": {"C1": 0.28, "N5": -1.15, "C6": 1.26, "C7": 0.02, "O11": -1.13, "O12": -1.05}, "work_function_eV": {"clean": 5.02, "with_it": 4.14}, "d_band_centre_of_the_bonded_atoms_when_clean_eV": -2.44, "largest_move_of_a_slab_atom_Å": 0.15, "wavenumbers_cm-1": "738i 32 87 109 131 166 210 224 278 315 332 381 472 525 553 589 621 837 968 988 1004 1057 1136 1188 1327 1347 1393 1415 1433 1459 1552 2948 2950 3003 3066 3069", "structure_Å": "C1 0.00 0.00 2.89; H2 -0.34 1.01 2.62; H3 1.33 0.27 2.16; H4 0.23 -0.17 3.94; N5 -0.58 -1.02 2.16; C6 -0.95 -2.18 2.73; C7 -0.84 -2.40 4.21; H8 0.21 -2.38 4.54; H9 -1.37 -1.61 4.77; H10 -1.27 -3.37 4.46; O11 -1.44 -3.14 2.04; O12 1.96 0.46 1.28; Cu(s) -0.57 -0.92 0.14; Cu(s) -1.79 -3.15 0.09; Cu(s) 2.05 -1.02 0.02; Cu(s) 0.72 1.35 -0.01; Cu(s) 3.37 1.32 0.08"}}, "run_times": ["a search for a fragment's poses with the learned potential PET-MAD (75 atoms): 771 s on 16 vCPUs (Intel Xeon).", "a search for a step's saddles with the learned potential PET-MAD (76 atoms): 673 s on 16 vCPUs (AMD EPYC).", "rev-vdW-DF2 search for a saddle and its ends in our DFT code, with the learned potential PET-MAD choosing the steps (76 atoms): 1,379 s on 16 vCPUs (AMD EPYC).", "rev-vdW-DF2 relaxation of a slab in our DFT code (64 atoms): 33 s on 16 vCPUs (AMD EPYC).", "rev-vdW-DF2 single point on a slab in our DFT code, with a search for lower electronic states, 3 runs (64 to 76 atoms): 22 to 999 s each on 16 vCPUs (AMD EPYC, Intel Xeon).", "r²SCAN+rVV10 single point on a slab in our DFT code, with a search for lower electronic states, 2 runs (64 to 76 atoms): 210 to 969 s each on 16 vCPUs (AMD EPYC, Intel Xeon).", "optB88-vdW single point on a slab in our DFT code, with a search for lower electronic states, 2 runs (64 to 76 atoms): 73 to 76 s each on 16 vCPUs (AMD EPYC, Intel Xeon).", "RPBE single point on a slab in our DFT code, with a search for lower electronic states, 2 runs (64 to 76 atoms): 50 to 59 s each on 16 vCPUs (AMD EPYC).", "searches for saddles and their ends with a learned potential, and not DFT (76 atoms): 19 s on one shared H100.", "rev-vdW-DF2 force constants of an adsorbate by finite differences in our DFT code, 2 runs (76 atoms): 1,012 to 1,868 s each on 16 vCPUs (Intel Xeon)."]}